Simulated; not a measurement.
{"formula": "Sr5Pt2Ag", "space_group": "I4/mcm", "property": "electric field gradients and quadrupole couplings", "method": {"name": "r²SCAN", "program": "dft", "known_error": "These runs use's own PAW data, which differ from the ground state's."}, "notes": ["The gradients are for atoms at rest. Vzz is the tensor's principal value of largest size. A coupling is the size of eQVzz/h, for the isotope's tabulated quadrupole moment Q (Stone, IAEA, INDC(NDS)-0833, 2021). A site's number counts its element's sites in the structure's order.", "Spin–orbit coupling is left out, which can move the gradients at and beside Pt. In our tests it moved some heavy elements' by next to nothing, and Bi's in Bi₂Se₃ by over half.", "We haven't compared a gradient at Pt with measurement, so the known error doesn't cover it."], "caution": "Some of these results are doubtful; see the notes after them.", "structure": {"cell": {"a": 8.2, "c": 15.383}, "sites": [["Sr", "4c", 0, 0, 0], ["Sr", "16l", 0.1693, 0.6693, 0.1333], ["Pt", "8h", 0.3754, 0.8754, 0], ["Ag", "4a", 0, 0, 0.25]], "relaxed_in": "r²SCAN", "starting_structure": "a guess, made by putting other elements into another crystal's structure, and relaxing or resizing it with learned potentials"}, "values": {"sites": {"Sr1": {"Vzz_1e21_V_per_m2": 5.57, "asymmetry": 0.0, "isotope": "87Sr", "quadrupole_coupling_size_MHz": 41.1, "highest_NQR_line_MHz": 6.85}, "Sr2": {"Vzz_1e21_V_per_m2": 1.78, "asymmetry": 0.88, "isotope": "87Sr", "quadrupole_coupling_size_MHz": 13.1, "highest_NQR_line_MHz": 2.04}, "Pt": {"Vzz_1e21_V_per_m2": -16.2, "asymmetry": 0.02, "Vzz_axis": "at right angles to c (towards a neighbouring Pt)"}, "Ag": {"Vzz_1e21_V_per_m2": -4.79, "asymmetry": 0.0}}}, "ground_state": {"method": "r²SCAN", "program": "dft", "energy_above_hull_meV_per_atom": 2, "magnetic_order": "none"}, "notes_on_the_results": {"notes": ["Among the atoms of Pt, Vzz lies along 2 different directions.", "By Löwdin's projections in the DFT code, Pt's d orbitals hold 9.21 electrons, and dxy + dx²−y² − (dxz + dyz)/2 − dz² is +0.02, with z along the axis of Vzz. These counts move charge from anions to cations, so they compare only between sites with like neighbours, and to about 0.03 electron. A positive imbalance makes Vzz more positive, but uneven p orbitals, which aren't counted, often outweigh it.", "The gradient at Pt is what is left of large parts that cancel.", "At Sr1, Sr2 and Ag, a coarser mesh of k-points may change the gradient by up to a quarter, or by 0.04 × 10²¹ V/m² where it is small.", "Where the asymmetry is near 1, Vzz's sign and axis say little."]}, "run_times": {"this_property": ["r²SCAN single point with electric field gradients (16 atoms, 432 k-points): 2.3 min on 4 vCPUs (Intel Xeon).", "r²SCAN single point with electric field gradients on a coarser k-mesh as a check (16 atoms, 200 k-points): 85 s on 4 vCPUs (Intel Xeon).", "r²SCAN single point (16 atoms, 200 k-points): 17 s on 16 vCPUs (AMD EPYC).", "Together these used 19 vCPU-minutes."]}}